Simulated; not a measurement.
{"formula": "PdZrF6", "space_group": "R-3", "property": "lattice thermal conductivity", "of": {"temperature_K": 600}, "method": {"name": "the phonons' Boltzmann equation with three-phonon, four-phonon and isotope scattering but none by spins, and wave-like tunnelling between branches, on forces from r²SCAN", "program": "The DFT code, phono3py 4.13 and FourPhonon 1.3, with our own scripts for the force constants", "known_error": "In our tests near 300 K, some in PBEsol, crystals that were too anharmonic for this method or had imaginary modes came out at 0.3 to 4 times the measured value."}, "notes": ["The crystal is taken as perfectly ordered, and any mixing of its elements on one kind of site, as in a solid solution, would usually lower the conductivity, and greatly if their masses differ widely.", "Wavevectors q are in the reciprocal axes of the conventional cell.", "The remaining notes are on the crystal's structure and ground state.", "r²SCAN can choose the wrong magnetic order, or give one to a crystal that really has none."], "caution": "Some of these results are doubtful; see the notes after them.", "structure": {"cell": {"a": 5.379, "c": 14.744}, "sites": [["Pd", "3a", 0, 0, 0], ["Zr", "3b", 0, 0, 0.5], ["F", "18f", 0.0121, 0.3808, 0.2461]], "relaxed_in": "r²SCAN", "starting_structure": "a calculated one from the Materials Project"}, "values": {"conductivity_W_per_m_K": null}, "ground_state": {"method": "r²SCAN", "program": "dft", "energy_above_hull_meV_per_atom": 40, "magnetic_order": "antiferromagnetic"}, "notes_on_the_results": {"notes": ["The conductivity isn't settled, since in displacements as large as thermal motion's at 600 K the cubic forces are 31.3% of the harmonic ones, and we trust force constants of the lattice at rest only up to 30%. The fitted force constants give no imaginary phonon.", "Its phonons' widths are on average 10.9% of their frequencies, where we trust this perturbation theory only up to 8%. The solution itself came to 1.63 W/(m K), as a mean over directions. That and the figures below may be far off, and count as no values. In our tests, crystals that were too anharmonic mostly came out at 0.4 to 0.9 times their measured conductivities, but CuI at 4 times. The force constants were fitted to the forces in 84 randomly displaced supercells, with Born charges found by perturbation theory with PBEsol+U, on the crystal as relaxed in that, with a U of 3.5 eV on Pd.", "By direction, the solution came to 1.44 W/(m K) in the plane of a and b, and 2.00 along c.", "The forces are those of the antiferromagnetic state that was calculated, at 0 K. Its spins then have less symmetry than the crystal, so the fit averages the force constants over their domains, and misses the harmonic forces by 0.2%. Heat that the spins carry is left out, and so is their scattering of phonons. That scattering would lower the lattice's part, above all where the spins are disordered. In our test at 300 K, MnF₂, MnO and MnTe, and NiO and Fe₂O₃ with a U, came out at 0.7 to 1.4 times their measured conductivities, but Cr₂O₃ at 3.4 times.", "The heat capacity is 2.58 MJ/(m³ K). In displacements as large as classical thermal motion's, the cubic forces are 31% of the harmonic ones. The strongest bonds set that figure, which says little of a loosely held atom. Over all the modes, most of which carry little heat, the phonons' widths are on average 10.9% of their frequencies. Four-phonon collisions make 36% of the scattering of those that carry the heat.", "Half of the heat is carried by phonons below 47 cm⁻¹, and nine tenths below 124, in a spectrum that reaches 632 and whose widest gap runs from 322 to 467. Half is carried by free paths of over 4.8 nm, in modes that hold 2.1% of the heat capacity. Half is carried by phonons that are faster than 2.4 km/s, and half by those that live longer than 2.0 ps. These medians follow whichever modes still carry the heat, so more scattering can raise them.", "By frequency, in steps of 25 cm⁻¹ from zero, the shares of the heat are 22, 33, 25, 7, 3, 2, 1, 1 and 1%, with 5% above 225. By branch, counted from the lowest at each wavevector, the first 6 carry 38, 32, 15, 2, 1 and 2%, and the other 18 together 10%.", "These are the 8 modes with the largest shares of the heat on this mesh of 1,089 wavevectors, each with its number of equivalent wavevectors, its frequency, speed and lifetime, and their joint share: branch 1 at q = (1/11, 0, 0), ×6, 11 cm⁻¹, 2.5 km/s, 21 ps, 3.6%; branch 2 at q = (1/11, 0, 0), ×6, 14 cm⁻¹, 3.0 km/s, 13 ps, 3.1%; branch 2 at q = (0, 1/11, 1/3), ×6, 19 cm⁻¹, 3.1 km/s, 11 ps, 2.8%; branch 3 at q = (1/11, 0, 0), ×6, 21 cm⁻¹, 3.7 km/s, 6.1 ps, 2.2%; branch 1 at q = (0, 1/11, 1/3), ×6, 16 cm⁻¹, 2.2 km/s, 16 ps, 2.1%; branch 2 at q = (1/11, 1/11, 1/3), ×6, 24 cm⁻¹, 3.0 km/s, 6.1 ps, 1.2%; branch 1 at q = (1/11, 0, 1/3), ×6, 13 cm⁻¹, 1.4 km/s, 20 ps, 1.0%; branch 2 at q = (2/11, −1/11, 1/3), ×6, 30 cm⁻¹, 3.4 km/s, 4.3 ps, 1.0%. The modes nearest Γ also stand for the longer waves that the mesh misses, so their shares, and those of the lowest frequencies, depend on the mesh. The four-phonon rates are sampled at random, so the lifetime and share of a mode that is scattered mostly that way can be far off.", "It would be 43% higher without four-phonon scattering, the same with one isotope of each element, and 1% lower by relaxation times, which treat every collision as resisting the flow. Tunnelling between modes gives 29% of it, or 0.48 W/(m K), which is left out of the shares of the heat above. Our own correction for the longest sound waves, which phono3py's mesh samples poorly, gives 6% of the conductivity. In grains of 100 nm, whose walls scatter every phonon, it is 1.52 W/(m K), or 93% as much. Of the heat in those grains, tunnelling aside, half is carried below 49 cm⁻¹ and nine tenths below 131, and the lowest three branches carry 84%. With the bulk crystal's tunnelling, the conductivity within such a grain is 1.36 W/(m K) along a, 1.36 along b and 1.84 along c. Tunnelling isn't calculated again for the mean values without four-phonon scattering, with one isotope of each element and in grains, but is held at 0.48 W/(m K).", "By the fitted force constants, the lowest optical mode at Γ is 102 cm⁻¹, with 100% of its kinetic energy on F; and the lowest mode of the waves that double the cell, at q = (0, 1/2, 1), is 48 cm⁻¹, with 42% of its kinetic energy on Pd, 29% on Zr and 29% on F.", "At 600 K its phonons are strongly damped. Heat then also shifts their frequencies, which is left out, and can change the value by a third or more.", "A separate calculation of its harmonic spectrum, by frozen waves, found no imaginary mode at its own wavevectors.", "The remaining notes are on the crystal's structure and ground state.", "Without a U, the gap in r²SCAN of a compound with moments on an open d shell can be several times too narrow."]}, "run_times": {"this_property": ["Drawing of randomly displaced supercells: 1 s on 4 vCPUs (AMD EPYC).", "r²SCAN single point, 88 runs (spin-polarised): from 13 s (48 atoms, 6 k-points) to 44 s (80 atoms, 8 k-points) on 16 vCPUs (AMD EPYC), summing to 35 min.", "PBEsol+U single point (16 atoms, 48 k-points, spin-polarised): 16 s on 4 vCPUs (AMD EPYC).", "PBEsol+U single point (16 atoms, 168 k-points, spin-polarised): 18 s on 16 vCPUs (AMD EPYC).", "PBEsol+U relaxation (16 atoms, 48 k-points, spin-polarised, 8 steps): 18 s on 16 vCPUs (AMD EPYC).", "PBEsol+U single point with band energies, 2 runs (16 atoms, 168 k-points, spin-polarised): 24 s (bands at 146 k-points) and 28 s (bands at 95 k-points) on 16 vCPUs (AMD EPYC).", "PBEsol+U DFPT permittivity and Born charges with their ground state (16 atoms, 60 k-points, spin-polarised): 2.8 min on 16 vCPUs (AMD EPYC).", "phono3py and FourPhonon, phonon Boltzmann transport with three-phonon scattering and randomly sampled four-phonon processes, after a fit of force constants to given forces (8 atoms, 1,089 three-phonon q-points): 2.7 min on 16 vCPUs (AMD EPYC).", "Together these used 11 vCPU-hours."]}}